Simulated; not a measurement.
{"series": "Guests making the same hops into vacancies of amorphous Ta₅₀C₂₅N₂₅, in which only the guest changes", "guest": "Ta", "host": "amorphous Ta₅₀C₂₅N₂₅", "what": "One Ta atom on a site of Ta, hopping into a vacancy of that site's element beside it. A real glass needn't diffuse by vacancies, which can close up, above all when it's warm.", "method": "Plane-wave PAW DFT in our DFT code, in neutral cells at the host's own lattice, with a Gaussian smearing of 0.1 eV and no vibrational terms. r²SCAN relaxed the atoms to about 0.025 eV/Å, and ran climbing-image elastic bands to 0.06, at the one k-point (¼, ¼, ¼) and without the program's default test that a top has only one unstable direction. Its energies are single points with a search for lower electronic states, on a shifted 2×2×2 mesh, with a smooth cutoff centred on 510 eV, and are extrapolated to no smearing. PBEsol and RPBE have the same structures, scaled to the host's volume in that functional, with no relaxation or search of their own, so a very low barrier can come out negative. They start from r²SCAN's state, or for a foreign guest from V to Ni afresh, with a moment on it.", "search": "The learned potential PET-MAD-S 1.6 tried 24 random vacancies, each with up to three of its nearest like atoms. 22 stayed open at both ends of a hop with a barrier, and each took its easiest such hop. r²SCAN ran 12 of them for the host's own atom, and these are among those that it confirmed. So they aren't a fair sample of all its sites, and probably favour that atom over a guest. A guest starts from that atom's band. The potential also relaxed three bowed paths for it, and r²SCAN ran the lowest that went another way, if that was about as low. Other neighbours' hops, and the vacancy's way back round the guest, weren't tried.", "definitions": "The substitution energy is that of exchanging a host atom for the guest, with both elements as reservoirs. It and the binding count from any lower state to which the host relaxed once its atom was put back (host_settled_by_eV). A vacancy's formation energy is against its own element too. The binding is positive where the guest makes the vacancy cheaper to form. The barrier is the path's top over its start. The activation over the host's own atom is the guest's barrier, less that atom's on the same hop and less the binding. An element's reference is its crystal, relaxed in each functional: body-centred cubic Ta. A rate is (kT/h) exp(−barrier/kT), with that prefactor assumed, for a guest that is already at the start. It ignores the hop back, and so is no rate of diffusion. Neighbours lie within 0.45 Å of the sum of the two covalent radii. Charges and volumes are Bader's, and are null where the program warned of unstable basins at or beside the guest, and for Be, whose charges proved erratic. Moments are Hirshfeld's, and in a host that is otherwise no magnet a small one on the cell alone may be an artefact. atoms_near lists those within 3.6 Å of the guest, by their x, y and z from it in Å. band is at the one k-point, and gives each image's distance of the guest from its start in Å, and its energy in eV. Of the other bands, an unfinished one was usually stopped as too high, so its top is no saddle, and one to no well ends under 0.05 eV below its top. band's_warnings are the program's own codes. estimated_change_at_a_relaxed_volume_eV comes from the pressures and the bulk modulus, and isn't included in any value.", "lab_check": "This sort of host hasn't been checked. In metallic glasses, changes between guests in the main method's mean activation over the host's own atom missed those in measured activation energies of diffusion by 105% of their size.", "known_errors": "Sites differ, and one guest's barriers in one host scatter by a median 60% of their mean. A missed path leaves a barrier too high. Twice as many bowed paths from another seed moved 48 barriers by a mean of 0.000 eV (0.0% of their mean size). Going from the one k-point to the mesh moved 1309 barriers of voids and vacancies by a mean of 0.05 eV (5% of their mean size), and a 3×3×3 mesh then moved 16 voids' barriers by a mean of 0.02 eV (1% of their mean size). VASP's r²SCAN, on the same structures, differed from 23 barriers by a mean of 0.005 eV (0.5% of their mean size). The test of a top's order left 13 voids' barriers unchanged, 12 of them in metallic glasses. Three more, in trial cells of nitrides, gave no comparison, as the repeat found a lower start. No larger cell was tried.", "the_host": {"cells": "3 periodic cells with no surface, chosen from four or five for a low energy and no strong Bragg peak, though so small a cell can be partly ordered or demixed. Learned potentials quenched them from the melt (NEP89, under 1 GPa, at about 800 K/ps; PET-MAD-S 1.6 at about 400 K/ps), with springs to keep hot anions from pairing. The learned PET-MAD-S 1.6 annealed each briefly and kept whichever of 370 or more local disturbances, swaps of unlike atoms among them, lowered it, and r²SCAN relaxed it to about zero stress. Such a glass can still settle further, and a deposited film can be more porous, less pure or crystalline.", "atoms_in_a_cell": {"C": 28, "N": 28, "Ta": 56}, "in_r²SCAN_without_spin": {"density_g_cm3": 13.26, "one_cell's_rough_bulk_modulus_GPa": 240, "states_at_the_Fermi_level_per_eV_and_atom": 0.29, "mean_Bader_charges_e": {"C": -1.75, "N": -1.7, "Ta": 1.73}}}, "over_the_hops": {"on_Ta_sites": {"barrier_eV": {"count": 4, "mean": {"r²SCAN": 1.35, "PBEsol": 1.33, "RPBE": 1.25}, "r²SCAN's_range": [0.99, 1.76], "r²SCAN's_standard_error": 0.18, "methods'_agreement_beyond_0.05_eV": {"on_each_member's_sign": {"agree": 4, "disagree": 0}, "on_each_pair's_order": {"agree": 5, "disagree": 0, "too_close_to_tell": 1}}}}}, "hops": [{"hop": 1, "cell": 1, "between_sites_of": "Ta", "barrier_eV": {"r²SCAN": 1.54, "PBEsol": 1.58, "RPBE": 1.54}, "end_over_start_eV": {"r²SCAN": -1.0, "PBEsol": -1.06, "RPBE": -0.82}, "vacancy's_formation_energy_with_no_guest_eV": {"r²SCAN": 2.7, "PBEsol": 3.16, "RPBE": 2.43}, "log10_of_the_hop's_rate_per_s": {"100 °C": {"r²SCAN": -7.9, "PBEsol": -8.4, "RPBE": -7.9, "spread": 0.5}, "400 °C": {"r²SCAN": 1.6, "PBEsol": 1.3, "RPBE": 1.6, "spread": 0.3}}, "in_r²SCAN": {"at_the_start": {"neighbours": {"C": {"count": 3, "shortest_Å": 2.07, "mean_Å": 2.15}, "Ta": {"count": 10, "shortest_Å": 2.83, "mean_Å": 3.12}}, "charge_e": 1.14, "volume_Å³": 16.0, "moment_μB": 0.0, "atoms_near": "C 0.30 -1.10 -1.73; C 0.83 1.91 0.52; C -1.96 -1.00 0.46; Ta -2.62 0.85 -0.65; Ta 0.78 -2.73 -0.54; Ta -1.69 0.12 2.37; Ta 1.56 0.92 2.40; Ta -0.11 0.60 -2.94; Ta -0.12 2.89 -1.20; Ta -1.87 -2.05 -1.57; Ta -0.82 2.79 1.60; Ta 1.61 -2.03 2.18; N -1.80 2.06 -2.19; Ta -1.44 -2.77 1.70; C -2.76 1.74 1.40"}, "at_the_top": {"neighbours": {"C": {"count": 3, "shortest_Å": 2.08, "mean_Å": 2.33}, "Ta": {"count": 10, "shortest_Å": 2.9, "mean_Å": 3.32}}, "charge_e": 1.11, "volume_Å³": 18.6, "moment_μB": 0.0, "atoms_near": "C -0.66 -1.33 -1.45; C -0.02 1.88 0.90; C 0.45 1.67 -2.25; Ta -0.99 0.36 -2.70; Ta -0.12 -2.91 -0.23; Ta 0.72 0.71 2.75; Ta -0.96 2.73 -0.92; N 2.73 -0.48 -1.52; C -2.85 -1.33 0.76; Ta 0.74 -2.22 2.46; Ta -3.34 0.53 -0.35; Ta -2.46 -0.17 2.54"}, "moving_most_across_the_top": "the guest", "at_the_end": {"neighbours": {"C": {"count": 2, "shortest_Å": 2.08, "mean_Å": 2.11}, "N": {"count": 2, "shortest_Å": 2.01, "mean_Å": 2.05}, "Ta": {"count": 9, "shortest_Å": 3.09, "mean_Å": 3.33}}, "charge_e": 2.0, "volume_Å³": 13.9, "moment_μB": 0.0}, "jump_Å": 2.62, "neighbours_left_behind": 9, "other_atoms_that_moved_over_1_Å": [], "band": [[0.0, 0.0], [0.1, 0.15], [0.5, 0.95], [0.9, 1.55], [1.4, 0.95], [1.7, -0.27], [1.9, -0.96], [2.0, -1.08], [2.2, -0.98], [2.4, -0.9], [2.6, -1.01]], "band's_warnings": ["neb_end_point"], "moved_with_spin": false, "rise_in_the_cell's_pressure_from_start_to_top_GPa": -0.17, "estimated_change_at_a_relaxed_volume_eV": {"barrier": 0.0}}}, {"hop": 2, "cell": 2, "between_sites_of": "Ta", "barrier_eV": {"r²SCAN": 1.11, "PBEsol": 1.12, "RPBE": 0.91}, "end_over_start_eV": {"r²SCAN": -0.56, "PBEsol": -0.61, "RPBE": -0.58}, "vacancy's_formation_energy_with_no_guest_eV": {"r²SCAN": 2.4, "PBEsol": 2.93, "RPBE": 2.15}, "log10_of_the_hop's_rate_per_s": {"100 °C": {"r²SCAN": -2.1, "PBEsol": -2.2, "RPBE": 0.6, "spread": 2.8}, "400 °C": {"r²SCAN": 4.9, "PBEsol": 4.8, "RPBE": 6.4, "spread": 1.6}}, "in_r²SCAN": {"at_the_start": {"neighbours": {"C": {"count": 4, "shortest_Å": 2.2, "mean_Å": 2.31}, "N": {"count": 2, "shortest_Å": 2.18, "mean_Å": 2.29}, "Ta": {"count": 10, "shortest_Å": 2.88, "mean_Å": 3.3}}, "charge_e": 1.97, "volume_Å³": 13.3, "moment_μB": 0.0, "atoms_near": "N -1.81 -0.50 -1.11; C 0.57 1.58 1.42; C 0.16 1.58 -1.62; C 1.10 -1.06 -1.73; N -1.75 -0.63 1.51; C 0.40 -2.35 0.52; Ta -0.73 -2.49 -1.26; Ta -1.71 1.42 2.05; Ta -0.22 -0.11 -3.14; Ta 0.01 3.20 -0.05; Ta -2.63 1.51 -1.20; Ta 1.57 0.47 2.89; C 1.12 2.64 -1.94; Ta 1.88 -2.17 1.97; Ta -1.06 -2.59 2.15; Ta -3.13 -1.66 0.26; Ta 2.27 -2.60 -0.90"}, "at_the_top": {"neighbours": {"C": {"count": 4, "shortest_Å": 2.18, "mean_Å": 2.28}, "Ta": {"count": 9, "shortest_Å": 2.98, "mean_Å": 3.34}}, "charge_e": 1.83, "volume_Å³": 15.2, "moment_μB": 0.0, "atoms_near": "C 0.33 -1.11 -1.85; C -0.20 1.68 1.48; C -0.45 -2.18 0.59; C -0.44 1.71 -1.60; C 2.51 -1.46 0.56; Ta -1.58 -2.23 -1.18; N -2.85 -0.40 -1.03; Ta 1.02 -2.09 2.03; Ta 0.77 0.56 2.98; Ta 1.45 -2.63 -0.90; N -2.73 -0.56 1.63; Ta -0.97 0.08 -3.10; Ta -0.81 3.18 0.05; C 0.49 2.88 -1.73; Ta -2.48 1.41 2.06"}, "moving_most_across_the_top": "the guest", "at_the_end": {"neighbours": {"C": {"count": 5, "shortest_Å": 2.09, "mean_Å": 2.31}, "Ta": {"count": 10, "shortest_Å": 3.16, "mean_Å": 3.4}}, "charge_e": 1.91, "volume_Å³": 14.6, "moment_μB": 0.0}, "jump_Å": 2.12, "neighbours_left_behind": 8, "other_atoms_that_moved_over_1_Å": [], "band": [[0.0, 0.0], [0.1, 0.06], [0.3, 0.47], [0.8, 1.01], [1.4, 0.46], [1.9, -0.04], [2.1, -0.62], [2.1, -0.73]], "moved_with_spin": false, "rise_in_the_cell's_pressure_from_start_to_top_GPa": 0.49, "estimated_change_at_a_relaxed_volume_eV": {"barrier": 0.01}}}, {"hop": 3, "cell": 2, "between_sites_of": "Ta", "barrier_eV": {"r²SCAN": 0.99, "PBEsol": 0.83, "RPBE": 0.94}, "end_over_start_eV": {"r²SCAN": -0.22, "PBEsol": -0.4, "RPBE": -0.22}, "vacancy's_formation_energy_with_no_guest_eV": {"r²SCAN": 2.45, "PBEsol": 3.0, "RPBE": 2.22}, "log10_of_the_hop's_rate_per_s": {"100 °C": {"r²SCAN": -0.5, "PBEsol": 1.7, "RPBE": 0.1, "spread": 2.2}, "400 °C": {"r²SCAN": 5.7, "PBEsol": 7.0, "RPBE": 6.1, "spread": 1.3}}, "in_r²SCAN": {"at_the_start": {"neighbours": {"C": {"count": 3, "shortest_Å": 2.07, "mean_Å": 2.16}, "N": {"count": 1, "shortest_Å": 2.08, "mean_Å": 2.08}, "Ta": {"count": 10, "shortest_Å": 2.93, "mean_Å": 3.2}}, "charge_e": 1.57, "volume_Å³": 14.8, "moment_μB": 0.0}, "at_the_top": {"neighbours": {"C": {"count": 4, "shortest_Å": 2.1, "mean_Å": 2.43}, "N": {"count": 1, "shortest_Å": 2.08, "mean_Å": 2.08}, "Ta": {"count": 11, "shortest_Å": 2.95, "mean_Å": 3.37}}, "charge_e": 1.78, "volume_Å³": 13.8, "moment_μB": 0.0, "atoms_near": "N 1.44 -1.17 0.94; C -1.29 -1.14 1.20; C -0.76 1.85 -0.94; C -0.93 -1.75 -1.77; C 2.05 1.43 1.11; Ta 2.93 -0.07 -0.40; Ta -1.66 0.46 -2.45; Ta -1.38 0.43 2.70; C 2.05 -0.98 -2.13; Ta -2.42 -2.10 -0.35; Ta 1.12 0.90 -2.89; C -2.67 -0.93 1.66; N -0.86 2.35 2.13; Ta 0.06 -2.19 2.51; N -3.24 -0.16 -0.98; Ta 2.20 0.01 2.61; Ta 2.09 2.91 -0.28"}, "moving_most_across_the_top": "the guest", "at_the_end": {"neighbours": {"C": {"count": 3, "shortest_Å": 2.17, "mean_Å": 2.21}, "N": {"count": 2, "shortest_Å": 2.17, "mean_Å": 2.22}, "Ta": {"count": 11, "shortest_Å": 2.82, "mean_Å": 3.27}}, "charge_e": 1.75, "volume_Å³": 13.2, "moment_μB": 0.0}, "jump_Å": 2.43, "neighbours_left_behind": 7, "other_atoms_that_moved_over_1_Å": [], "band": [[0.0, 0.0], [0.3, 0.13], [0.8, 0.46], [1.1, 0.41], [1.3, 0.54], [1.7, 1.03], [1.9, 0.73], [2.3, 0.07], [2.4, -0.11]], "moved_with_spin": false, "rise_in_the_cell's_pressure_from_start_to_top_GPa": -0.5, "estimated_change_at_a_relaxed_volume_eV": {"barrier": -0.03}}}, {"hop": 4, "cell": 3, "between_sites_of": "Ta", "barrier_eV": {"r²SCAN": 1.76, "PBEsol": 1.78, "RPBE": 1.61}, "end_over_start_eV": {"r²SCAN": -0.89, "PBEsol": -0.91, "RPBE": -0.91}, "vacancy's_formation_energy_with_no_guest_eV": {"PBEsol": 3.62, "RPBE": 2.88}, "log10_of_the_hop's_rate_per_s": {"100 °C": {"r²SCAN": -10.8, "PBEsol": -11.2, "RPBE": -8.8, "spread": 2.4}, "400 °C": {"r²SCAN": 0.0, "PBEsol": -0.2, "RPBE": 1.1, "spread": 1.3}}, "in_r²SCAN": {"at_the_start": {"neighbours": {"C": {"count": 1, "shortest_Å": 2.08, "mean_Å": 2.08}, "N": {"count": 4, "shortest_Å": 1.96, "mean_Å": 2.14}, "Ta": {"count": 9, "shortest_Å": 2.84, "mean_Å": 3.39}}, "charge_e": 2.26, "volume_Å³": 11.8, "moment_μB": 0.0, "atoms_near": "N 1.60 -0.49 1.03; N -1.09 -1.64 0.33; C -1.14 1.12 1.34; N -0.34 1.45 -1.53; N 1.16 -1.43 -1.63; Ta -0.44 2.80 0.23; Ta 3.04 -0.35 -0.49; Ta -0.56 -2.74 -1.45; N -2.05 -1.17 -2.09; Ta -3.07 -1.36 -0.08; Ta 1.62 2.21 -2.08; Ta 1.72 -2.47 1.83; Ta -1.04 0.45 -3.38"}, "at_the_top": {"neighbours": {"C": {"count": 1, "shortest_Å": 2.02, "mean_Å": 2.02}, "N": {"count": 2, "shortest_Å": 1.97, "mean_Å": 2.0}, "Ta": {"count": 9, "shortest_Å": 2.74, "mean_Å": 3.37}}, "charge_e": 1.82, "volume_Å³": 15.3, "moment_μB": 0.0}, "moving_most_across_the_top": "the guest", "at_the_end": {"neighbours": {"C": {"count": 2, "shortest_Å": 2.08, "mean_Å": 2.21}, "N": {"count": 3, "shortest_Å": 2.04, "mean_Å": 2.13}, "Ta": {"count": 10, "shortest_Å": 2.96, "mean_Å": 3.26}}, "charge_e": 1.94, "volume_Å³": 12.5, "moment_μB": 0.0}, "jump_Å": 2.12, "neighbours_left_behind": 6, "other_atoms_that_moved_over_1_Å": [], "band": [[0.0, 0.0], [0.1, 0.13], [0.6, 0.85], [1.0], [1.4, 0.97], [1.9, -0.35], [2.1, -0.94], [2.1, -1.01]], "moved_with_spin": false, "rise_in_the_cell's_pressure_from_start_to_top_GPa": 0.42, "estimated_change_at_a_relaxed_volume_eV": {"barrier": 0.0}}}], "run_times": ["r²SCAN relaxations and elastic bands in our DFT code, for a hop into a vacancy, 4 runs (111 atoms): 32 to 45 s each on one H200.", "searches for lower electronic states, and single points in r²SCAN, PBEsol and RPBE, in our DFT code, 6 runs (111 to 112 atoms): 37 to 116 s each on one H200.", "r²SCAN relaxation of an element's crystal in our DFT code (1 atoms): 11 s on 8 vCPUs (AMD EPYC).", "PBEsol relaxation of an element's crystal in our DFT code (1 atoms): 8 s on 8 vCPUs (AMD EPYC).", "RPBE relaxation of an element's crystal in our DFT code (1 atoms): 9 s on 8 vCPUs (AMD EPYC).", "searches for lower electronic states, and single points in r²SCAN, PBEsol and RPBE, in our DFT code (112 atoms): 44 s on one H100."]}